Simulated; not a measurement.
{"film": "RuSi", "face": "CsCl-type RuSi(110)", "precursor": "Ru(EtCp)2", "co_reactants": ["SiHCl3", "H2"], "abbreviations": {"EtCpH": "1-ethylcyclopentadiene, C7H10", "EtCp": "ethylcyclopentadienyl, C7H9"}, "about": "A calculated cycle of thermal atomic layer deposition (ALD), in growth on one face of the film itself, so it says nothing of nucleation on another material. Its values are calculated, and use a measurement only where they say so. The precursor and the process may never have been tried, and volatility wasn't calculated. * marks an adsorbed species, (g) a gas and (s) a solid. Formulas show which atoms are joined, and no multiple bonds.", "caveat": "In rev-vdW-DF2's tests of this slab with Cl, CO and an adatom, a finer k-mesh than the energies' moved an energy of adsorption by up to 0.03 eV (1.5%), a wider cell (where the site was the same) by 0.02 eV (1.1%), and more held layers by 0.04 eV (2.2%), where the percentages are of those energies' mean size. The film is taken to be this form of the crystal, though it may grow in another, or be amorphous.", "series": ["Thermal ALD on CsCl-type RuSi(110) with SiHCl3 and then H2, in which the metal's precursor changes", "Thermal ALD on CsCl-type RuSi(110) from Ru(EtCp)2, in which the co-reactant changes", "Thermal ALD from Ru(EtCp)2 and SiHCl3 and then H2, in which the film or its face changes"], "conditions": "Ru(EtCp)2 at 10 Pa for 2 s, then SiHCl3 at 100 Pa for 10 s, then H2 at 100 Pa for 10 s, each followed by 5 s in vacuum.", "method": {"slab": "The slab was cut from the crystal at rev-vdW-DF2's lattice (a = 2.931 Å), and is 6.3 Å thick, with its lowest 50% of atoms held and Ru and Si outermost. In rev-vdW-DF2 it had the lowest surface energy of 8 endings of 5 low-index faces that aren't polar, each in its smallest cell, at chemical potentials midway between those of the film's equilibria with its two neighbouring solids.", "dft": "Plane-wave PAW DFT in our DFT code. Each adsorbed fragment and each step was calculated alone on a slab about 11 to 14 Å wide. Learned potentials proposed poses and paths, and rev-vdW-DF2 gave the structures and the adsorbates' harmonic vibrations. r²SCAN+rVV10, optB88-vdW and RPBE are single points on those. optB88-vdW is close kin to rev-vdW-DF2, so their agreement shows little. RPBE has no dispersion, and can leave a molecule unbound on those structures, which acts as a false barrier to its landing, so its kinetics means little for bulky precursors.", "network": "The steps were listed by rule: the loss of each ligand, the scissions of small fragments, chosen transfers of H and of ligands, and the ways to volatile products. A step outside that list may be faster. A metal complex or silane that any of our cycles doses is taken only in the pose in which it lands, even where a step makes it on the face. Some have a form that is lower by 0.2 to about 2 eV, so such a step can be far too slow. A larger ligand breaks down only by the one or two routes that a rough search with the learned potential PET-MAD found easiest, and takes H in one order. That choice matters: for one Ru precursor, adding other cycles' carbon fragments cut the growth 7 to 600 times, and the precursor's own deposition thousands of times.", "rates": "Harmonic transition-state theory, on the adsorbates' own modes less a saddle's lowest, with those under 50 cm⁻¹ raised to that, and ideal gases with their full entropy. There's no tunnelling, and equivalent paths count once. Diffusion and a molecule's landing in its adsorbed state are assumed to have no barrier. An atom joins or leaves a solid, with no barrier, as a bare adatom. On a flat face a lone one usually lies well above the solid, so the last ligand may leave more easily at a real step or island. A metal atom can also do so with one of the face's O, as at a kink, and in a further run with one halogen. Either can give etching, which may or may not be real. Where DFT's layers of a compound film's own elements, or of Al or Zn, gather into islands, atoms also pass straight between those and the solids, which can speed etching as well as growth, though a step's values are a lone adatom's. Other atoms first have to leave theirs.", "simulation": "Our own mean-field rate equations, with 15 sites a nm² and nothing fitted to measurements, ran from the clean face for up to 100 cycles. Residues can go on building up for thousands, so even a growth that isn't marked as still changing may later fall, or stop. By-products never return, one with a metal, Si or B but no C or H leaves no faster than its vapour pressure in that functional allows (where it isn't also a reactant, and the calculated solids and 100 Pa of O2 can make it up; RPBE's is often many powers of ten above the others', and can give false etching), and the face keeps its structure. In a cycle, residues stay on top and block the face, and a solid that their chemical potentials favour is only noted. The precursor was also run by itself, on the steps that all its cycles on this face share, and once more with its metal's carbides, nitrides, oxides and phosphides free to grow and one atomic layer of the film within reach. Any carbon of its own can also become graphite, with no barrier, in a third such run, and in no other. In those three its own O, and its N except on a nitride, are crowded as its other fragments are. No other solid has a surface of its own, so the model can miss the growth of an oxide that ends a real window. The cycles ended sooner only where they repeated exactly, or were very slow to integrate. Any others are marked as still changing if their deposit varied by over 5% plus 0.005 atoms a nm² in the last 30, unless they swing. A swing's mean can depend on the time steps. The metal and each calculated compound of the film's two elements can grow, with no barrier to nucleation or to mixing, though a bare metal atom reaches a compound only through its pure solid, and one atomic layer of the earlier film can react in each cycle, or in the whole of a reactant's run by itself. Many windows rest on that depth. Si or B that nothing takes up stays adsorbed, so its dose limits itself by assumption. Bare foreign adatoms that are under 1e-20 a site name no solid, unless the face also holds islands of them, or bare carbon chains. A gas whose solids weren't calculated is assumed to have another halide's vapour pressure: RuCl3 takes RuI3's. In rev-vdW-DF2 at 300 °C, 37 pairs of one metal's like chlorides, bromides and iodides, of which at least one was under 100 Pa, differed by a mean 0.8 powers of ten (6% of the free energy of vaporisation), and Mo's and Rh's fluorides by up to 4.", "crowding": "A fragment's binding weakens as in DFT's layers of it, or of one with the same two or more atoms other than H, and steeply beyond the densest, which a small cell can make too sharp for a large ligand. Any other, and NH3, is raised by the layer's spreading pressure times its van der Waals footprint, and if it's volatile by at most its binding. Any attraction in DFT's layers is left out, unless single atoms gather into islands. A gas with a calculated vapour pressure counts as volatile above 1e-4 Pa, a sharp switch that can itself start or stop the growth. Only this cycle's own layers lend their curves, so another cycle on this face may crowd the same fragment differently. A molecule that may lie on top of the layer takes almost no room, so one that evaporates slowly can pile up past a layer. A metal complex's saddle is raised as its reactants are, and any other by the mean of its two sides. There are no hydrogen bonds between unlike species, so NH3 and H2O are hindered too much. In 5678 of our rev-vdW-DF2 calculations of a fragment or a saddle in a layer of another, made after this rule was chosen, the mean rise was 0.52 eV, and 0.80 eV by this rule, whose mean error was 0.50 eV (77% of the rises' mean size). 40% of those layers were of O, CO, Cl or F, and 75% on pure metals. A full layer can jam, since a step's products need their whole size in it, which can give a false lack of growth. Growth can be very sensitive to those sizes: making one residue 7% smaller cut one cycle's a hundredfold, and giving fragments that differ only in H their own sizes, in place of one, moved some onsets by over 200 K, in several functionals alike. The model also assumes that H crowds only H, that bare metal atoms crowd only each other, that a co-reactant's own O, N, halogen, Si, B, Al or Zn species crowd only each other (but for O beside a halide or oxide precursor), and that all the rest crowd each other. In DFT's layers those groups do crowd each other. The assumption stands in for a real layer's defects and for reactions on top of it, so the groups' amounts can add up to more than a real face holds. One further run has a single group. Where a layer was calculated in two cells, and its lone fragment binds more strongly in the wider one than in the narrower, that gain is left out, as is any smaller repulsion."}, "checks_against_measurements": ["This model missed our pass mark against published processes (70% of each outcome right, and temperatures within 50 K, better than guessing their median and 75% in order). So did an earlier version, whose cases guided its changes. It ran at its own doses, on flat faces, and is fitted to no case, but wasn't built blind to any. Growth counted, self-limited or not, at any temperature that the paper tried, unless one foreign solid stayed favoured. The figures are rev-vdW-DF2's. Its new cases are too few for a pass. Of 6 processes that grew the metal, it grew it in 3, but all of those are just old cases with one more dose. In 6 that grew an oxide or a nitride, it grew no metal, but nothing else either. For 7 precursors, its temperatures of decomposition were a mean 219 K from the published ones (42% of the absolute temperature; +162 K with its sign), or 120 K (23%; +40 K) if their carbon can become graphite, against 85 K for guessing their median. Many of the published ones are only upper bounds, and one is disputed. On the old cases, which are no test of the changes, it grew the metal in 19 of the 24 that did (RPBE in 4, and rev-vdW-DF2 in 2 if every adsorbate crowds every other), and wrongly in 3 of the 11 that didn't. It was off by 78 K (16%; +58 K) in 18 lowest reported temperatures of growth, against 47 K for guessing, and by 267 K (50%; +255 K) in 8 of decomposition, or 126 K (24%; +37 K) with graphite, against 86 K. Temperatures outside 50 to 650 °C count as those ends, and without graphite 9 of the 15 precursors didn't decompose below 650 °C. Most of the processes that grew the metal burn the ligands of Ru, Rh or Ir, and none confirms the model's growth from a chloride, or of a silicide or an aluminide.", "Against the tabulated enthalpies of 26 whole reactions of 12 precursors (halides, carbonyls and RuO₄), for each molecule of precursor, the mean absolute error was 1.57 eV (47% of the mean size) in rev-vdW-DF2, 1.59 (47%) in r²SCAN+rVV10, 1.94 (57%) in optB88-vdW and 1.76 (52%) in RPBE. Every one was too far uphill in every method, so the methods' spread doesn't show this error. VASP repeated three of them in all but RPBE, and was a further 0.05 to 0.36 eV uphill (2% to 13% of the error). In rev-vdW-DF2, 93 differences between them of over 0.3 eV (5.1 on average) were 15% off, and 95% had the right sign. So rev-vdW-DF2 missed our pass mark (0.5 eV and 15%). For 3 that burn two precursors' ligands, the mean absolute error was 5.53 eV (8.9% of the mean size) in rev-vdW-DF2, 4.46 (7.1%) in r²SCAN+rVV10, 5.67 (9.1%) in optB88-vdW and 4.88 (7.8%) in RPBE. So rev-vdW-DF2 missed our pass mark (the same).", "Against 15 barriers of small molecules on Ru, Rh, Ir and NiAl, derived from measurements (three are those of functionals that match molecular beams, one of them RPBE), the mean absolute error was 0.41 eV (46% of the mean size) in rev-vdW-DF2, 0.50 (55%) in r²SCAN+rVV10, 0.35 (39%) in optB88-vdW and 0.16 (18%) in RPBE. On average rev-vdW-DF2 put the 7 from the gas 0.56 eV (77%) too low, the 5 splittings on the surface 0.29 eV (31%) too low and the 3 recombinations 0.28 eV (22%) too high. In rev-vdW-DF2, 29 differences between them of over 0.2 eV (0.87 on average) were 58% off, and 86% had the right sign. So rev-vdW-DF2 missed our pass mark (0.2 eV and 25%, with differences under 50% off and 85% right in sign). RPBE met it. Trends between faces are barely tested. No measured case had a halogen, a precursor or a large ligand, or was on Mo or a silicide.", "Against 9 binding energies of H, O and small molecules on Ru, Rh and Ir, derived from measurements, the mean absolute error was 0.33 eV (29% of the mean size) in rev-vdW-DF2, 0.49 (43%) in r²SCAN+rVV10, 0.33 (29%) in optB88-vdW and 0.29 (25%) in RPBE. In rev-vdW-DF2, all of them were too strong. RPBE's error is mostly that of NH₃ and two alkanes, which it binds too weakly or not at all. In rev-vdW-DF2, 7 differences between them of over 0.2 eV (0.61 on average) were 25% off, and 100% had the right sign. So rev-vdW-DF2 missed our pass mark (0.2 eV and 25%, with differences under 50% off and 85% right in sign). Trends between faces are barely tested. No measured case had a halogen, a precursor or a large ligand, or was on Mo or a compound."], "this_network": {"fragments": 78, "steps": {"with a saddle": 98, "with an estimated top": 3, "dropped, since a fragment of theirs falls apart by itself": 1}, "layers": 13}, "how_steps_are_given": "Each functional's list is the reaction energy and the barrier (electronic, in eV), and log10 of the rate constant per second at 200, 300 and 400 °C. All are for the bare face, and count from reactants that lie apart, so crowding changes them. A rate is the constant times each reactant's coverage, and a landing's is for one site at its dose's pressure. The bonds and the prefactor are rev-vdW-DF2's, and the prefactor goes with the electronic barrier at 300 °C. The lists of fastest steps rank only scissions, chosen transfers and desorption, and not additions or most other reverse steps, which may be faster.", "cycle": {"simulation": "rev-vdW-DF2's at 400 °C", "outcome": "self-limited growth, with solid C favoured", "its last cycle's balance for each Ru atom, to two figures, without traces but with side reactions, which an endless supply of gas can make huge": "Ru(EtCp)2(g) + 4300 SiHCl3(g) → 0.2 Ru2Si3(s) + 0.59 RuSi(s) + 1.3 cyclo[C(CHCH3)CHCHCHCH](g) + 990 SiCl4(g) + 3300 SiCl2(g) + 1.3 C2H4(g) + 990 H2(g) + 2 CH4(g) + 2300 HCl(g)", "route": "One closed route along that cycle's net flows, for one unit of RuSi. Others run beside it, so its net reaction needn't be the balance. On balance this route takes up no H2.", "net": {"reaction": "Ru(EtCp)2(g) + SiHCl3(g) → RuSi(s) + 2 cyclo[C(CHCH3)CHCHCHCH](g) + 3 HCl(g)", "electronic energy, and free energy at 200, 300 and 400 °C with each gas at 1 bar, in eV": {"rev-vdW-DF2": [3.46, 0.86, 0.38, -0.09], "r²SCAN+rVV10": [3.87, 1.26, 0.79, 0.31], "optB88-vdW": [3.67, 1.06, 0.58, 0.11], "RPBE": [3.0, 0.4, -0.08, -0.56]}, "agreement": "The functionals disagree on the sign at 300 °C, where they differ by up to 0.87 eV, or 190% of its mean size.", "by_other_methods": {"about": "Enthalpy at 298 K, partly from measurement. The gases and the solid's free atoms are in each method, in Gaussians, with rev-vdW-DF2's vibrations. The atoms condense by their elements' measured enthalpies of sublimation (CRC Handbook, 2000), and a compound forms from its elements in rev-vdW-DF2. It has no spin–orbit coupling, whose lowering of a heavy atom would put deposition further downhill. No rate or simulation uses it. Against the tabulated enthalpies of 12 reductions of gaseous halides and oxides by H₂, the mean absolute error was 0.46 eV (20% of the mean size) in ωB97M-V, 0.55 (23%) in ωB97M(2) and 0.35 (15%) in CCSD(T). So ωB97M-V missed our pass mark (0.5 eV and 15%). On the 26 reactions by which the slabs' methods were checked, the mean absolute error was 0.72 eV (21% of the mean size) in ωB97M-V, 0.85 (25%) in ωB97M(2) and 0.32 (9.4%) in CCSD(T). On the 3 that burn ligands, the mean absolute error was 1.68 eV (2.7% of the mean size) in ωB97M-V, 1.68 (2.7%) in ωB97M(2) and 0.32 (2.1%) in CCSD(T) (on the 1 that gave a value). No scored case had Rh or Ir.", "enthalpy_at_25_°C_eV": {"CCSD(T)": 3.69, "ωB97M-V": 3.62, "ωB97M(2)": 4.25}}}, "doses": [{"dose": "Ru(EtCp)2", "sum": "Ru2Si3(s) + Ru(EtCp)2(g) → 3 RuSi(s) + 2 cyclo[C(CHCH3)CHCHCHCH](g) + H2(g)", "steps": [{"step": "Ru(EtCp)2(g) → Ru(EtCp)2*", "rev-vdW-DF2": [-0.9, 0.0, 3.7, 3.6, 3.6], "r²SCAN+rVV10": [-1.07, 0.0, 3.7, 3.6, 3.6], "optB88-vdW": [-1.03, 0.0, 3.7, 3.6, 3.6], "RPBE": [0.54, 0.54, -7.1, -5.9, -5.0]}, {"step": "Ru(EtCp)2* → Ru(cyclo[C(CHCH3)CHCHCHCH])(EtCp)* + H*", "rev-vdW-DF2": [0.26, 0.84, 4.8, 6.1, 7.0], "r²SCAN+rVV10": [0.27, 0.87, 4.5, 5.8, 6.8], "optB88-vdW": [0.39, 0.94, 3.6, 5.2, 6.2], "RPBE": [1.62, 1.62, -2.6, 0.1, 2.0], "bonds_at_the_saddle": "C–H 1.72 Å", "log10_prefactor": 13.4}, {"step": "Ru(cyclo[C(CHCH3)CHCHCHCH])(EtCp)* → Ru(EtCp)* + cyclo[C(CHCH3)CHCHCHCH]*", "rev-vdW-DF2": [-0.86, 0.19, 10.8, 11.2, 11.5], "r²SCAN+rVV10": [-0.87, 0.25, 10.2, 10.8, 11.1], "optB88-vdW": [-0.84, 0.15, 11.3, 11.7, 11.9], "RPBE": [-1.28, 0.05, 12.3, 12.5, 12.6], "bonds_at_the_saddle": "Ru–C 2.90 Å", "log10_prefactor": 13.0}, {"step": "Ru(EtCp)* → Ru(cyclo[C(CHCH3)CHCHCHCH])* + H*", "rev-vdW-DF2": [0.49, 1.09, 2.7, 4.5, 5.7], "r²SCAN+rVV10": [0.53, 1.19, 1.7, 3.6, 5.0], "optB88-vdW": [0.59, 1.11, 2.5, 4.3, 5.6], "RPBE": [0.88, 1.28, 0.7, 2.8, 4.3], "bonds_at_the_saddle": "C–H 1.94 Å", "log10_prefactor": 14.1}, {"step": "Ru(cyclo[C(CHCH3)CHCHCHCH])* → Ru* + cyclo[C(CHCH3)CHCHCHCH]*", "rev-vdW-DF2": [1.42, 2.03, -7.8, -4.1, -1.5], "r²SCAN+rVV10": [1.38, 2.04, -8.0, -4.2, -1.6], "optB88-vdW": [1.38, 1.94, -6.9, -3.4, -0.9], "RPBE": [1.5, 2.21, -9.8, -5.7, -2.9], "bonds_at_the_saddle": "Ru–C 2.86 Å", "log10_prefactor": 13.7}, {"step": "cyclo[C(CHCH3)CHCHCHCH]* → cyclo[C(CHCH3)CHCHCHCH](g)", "times": "2", "rev-vdW-DF2": [1.72, 1.72, 0.8, 3.8, 5.9], "r²SCAN+rVV10": [1.85, 1.85, -0.6, 2.7, 5.0], "optB88-vdW": [1.61, 1.61, 2.0, 4.8, 6.7], "RPBE": [0.13, 0.13, 13.0, 13.1, 13.1], "log10_prefactor": 18.9}, {"step": "2 H* → H2*", "rev-vdW-DF2": [0.1, 0.2, 10.9, 11.2, 11.5], "r²SCAN+rVV10": [0.07, 0.17, 11.2, 11.5, 11.7], "optB88-vdW": [0.12, 0.24, 10.4, 10.8, 11.2], "RPBE": [0.05, 0.16, 11.3, 11.6, 11.8], "bonds_at_the_saddle": "H–H 1.32 Å", "log10_prefactor": 12.9}, {"step": "H2* → H2(g)", "rev-vdW-DF2": [0.35, 0.35, 11.5, 12.1, 12.4], "r²SCAN+rVV10": [10.1, 10.9, 11.4], "optB88-vdW": [0.26, 0.26, 12.5, 12.8, 13.1], "RPBE": [0.13, 0.13, 13.0, 13.1, 13.1], "log10_prefactor": 15.1}, {"step": "Ru* → Ru(s)", "reaction_energy_eV": {"rev-vdW-DF2": -1.86, "r²SCAN+rVV10": -1.65, "optB88-vdW": -1.77, "RPBE": -1.63}}, {"step": "Ru2Si3(s) → 2 RuSi(s) + Si*", "times": "3/2", "reaction_energy_eV": {"rev-vdW-DF2": 0.74, "r²SCAN+rVV10": 0.75, "optB88-vdW": 0.87, "RPBE": 0.83}}, {"step": "2/3 Ru(s) + Si* → 1/3 Ru2Si3(s)", "times": "3/2", "reaction_energy_eV": {"rev-vdW-DF2": -1.12, "r²SCAN+rVV10": -1.31, "optB88-vdW": -1.09, "RPBE": -1.26}}]}, {"dose": "SiHCl3", "sum": "SiHCl3(g) → SiCl2* + HCl(g)", "steps": [{"step": "SiHCl3(g) → SiHCl3*", "rev-vdW-DF2": [-0.39, 0.0, 4.8, 4.8, 4.6], "r²SCAN+rVV10": [-0.52, 0.0, 4.8, 4.8, 4.8], "optB88-vdW": [-0.43, 0.0, 4.8, 4.8, 4.8], "RPBE": [0.53, 0.53, -4.4, -3.2, -2.3]}, {"step": "SiHCl3* → SiCl3* + H*, with no saddle by assumption", "note": "Many starts of SiHCl3* fell apart as they relaxed on the learned potential PET-MAD, so the simulation lets it split and rejoin with no saddle, beside any path that has one. DFT didn't test that.", "reaction_energy_eV": {"rev-vdW-DF2": -1.3, "r²SCAN+rVV10": -1.28, "optB88-vdW": -1.22, "RPBE": -1.13}}, {"step": "SiCl3* → SiCl2* + Cl*", "rev-vdW-DF2": [0.38, 0.8, 4.7, 6.2, 7.2], "r²SCAN+rVV10": [0.47, 0.9, 3.7, 5.3, 6.5], "optB88-vdW": [0.44, 0.8, 4.7, 6.2, 7.3], "RPBE": [0.43, 0.81, 4.7, 6.2, 7.2], "bonds_at_the_saddle": "Si–Cl 4.38 Å", "log10_prefactor": 13.2}, {"step": "Cl* + H* → HCl*", "rev-vdW-DF2": [0.74, 0.8, 4.9, 6.3, 7.3], "r²SCAN+rVV10": [0.75, 0.88, 4.0, 5.6, 6.6], "optB88-vdW": [0.72, 0.8, 4.8, 6.2, 7.2], "RPBE": [0.59, 0.74, 5.5, 6.8, 7.7], "bonds_at_the_saddle": "Cl–H 1.51 Å", "log10_prefactor": 13.3}, {"step": "HCl* → HCl(g)", "rev-vdW-DF2": [0.25, 0.25, 11.9, 12.2, 12.4], "r²SCAN+rVV10": [0.33, 0.33, 11.1, 11.6, 11.9], "optB88-vdW": [0.25, 0.25, 11.9, 12.2, 12.4], "RPBE": [-0.18, 0.0, 13.0, 13.1, 13.1], "log10_prefactor": 14.5}]}, {"dose": "H2", "sum": "2 RuSi(s) + SiCl2* + H2(g) → Ru2Si3(s) + 2 HCl(g)", "steps": [{"step": "SiCl2* → SiCl* + Cl*", "rev-vdW-DF2": [0.42, 0.55, 6.7, 7.8, 8.5], "r²SCAN+rVV10": [0.42, 0.59, 6.4, 7.5, 8.2], "optB88-vdW": [0.49, 0.58, 6.4, 7.5, 8.2], "RPBE": [0.52, 0.65, 5.6, 6.9, 7.7], "bonds_at_the_saddle": "Si–Cl 2.58 Å", "log10_prefactor": 12.6}, {"step": "H2(g) → H2*", "rev-vdW-DF2": [-0.35, 0.0, 5.8, 5.7, 5.7], "r²SCAN+rVV10": [0.0, 5.8, 5.7, 5.7], "optB88-vdW": [-0.26, 0.0, 5.8, 5.7, 5.7], "RPBE": [-0.13, 0.0, 4.9, 4.8, 4.8]}, {"step": "SiCl* → Cl* + Si*", "rev-vdW-DF2": [0.71, 0.82, 3.9, 5.4, 6.5], "r²SCAN+rVV10": [0.86, 0.99, 2.1, 4.0, 5.2], "optB88-vdW": [0.72, 0.79, 4.2, 5.7, 6.7], "RPBE": [1.0, 1.05, 1.4, 3.4, 4.7], "bonds_at_the_saddle": "Si–Cl 2.49 Å", "log10_prefactor": 12.6}, {"step": "H2* → 2 H*", "rev-vdW-DF2": [-0.1, 0.09, 12.7, 12.8, 12.8], "r²SCAN+rVV10": [-0.07, 0.09, 12.7, 12.8, 12.8], "optB88-vdW": [-0.12, 0.12, 12.4, 12.5, 12.6], "RPBE": [-0.05, 0.1, 12.6, 12.7, 12.8], "bonds_at_the_saddle": "H–H 1.32 Å", "log10_prefactor": 13.6}, {"step": "Cl* + H* → HCl*", "times": "2", "values": "as above"}, {"step": "HCl* → HCl(g)", "times": "2", "values": "as above"}, {"step": "2 RuSi(s) + Si* → Ru2Si3(s)", "reaction_energy_eV": {"rev-vdW-DF2": -0.74, "r²SCAN+rVV10": -0.75, "optB88-vdW": -0.87, "RPBE": -0.83}}]}]}, "competing_reactions": {"fastest_steps_of_each_reactant_and_ligand": {"Ru(EtCp)2*": [{"step": "Ru(EtCp)2* → Ru(EtCp)2(g)", "rev-vdW-DF2": [0.9, 0.9, 8.4, 10.0, 11.0], "r²SCAN+rVV10": [1.07, 1.07, 6.7, 8.5, 9.8], "optB88-vdW": [1.03, 1.03, 7.1, 8.9, 10.1], "RPBE": [-0.54, 0.0, 13.0, 13.1, 13.1], "log10_prefactor": 17.9}, {"step": "Ru(EtCp)2* + H* → Ru(EtCp)* + EtCpH*", "note": "Its top isn't a converged saddle, but is held where a learned potential's was.", "rev-vdW-DF2": [-1.05, 7.2, 8.0, 8.7], "r²SCAN+rVV10": [-1.1, 0.58, 6.1, 7.2, 7.9], "optB88-vdW": [-0.94, 0.41, 7.9, 8.6, 9.2], "RPBE": [-0.2, 0.36, 8.5, 9.1, 9.6], "log10_prefactor": 12.2}, {"step": "Ru(EtCp)2* → Ru(cyclo[C(CHCH3)CHCHCHCH])(EtCp)* + H*", "values": "as above"}], "SiHCl3*": [{"step": "SiHCl3* → SiHCl3(g)", "rev-vdW-DF2": [0.39, 0.39, 12.4, 13.0, 13.1], "r²SCAN+rVV10": [0.52, 0.52, 11.0, 11.8, 12.3], "optB88-vdW": [0.43, 0.43, 12.1, 12.7, 13.0], "RPBE": [-0.53, 0.0, 13.0, 13.1, 13.1], "log10_prefactor": 16.4}, {"step": "SiHCl3* → SiCl3* + H*", "note": "Its top isn't a converged saddle, but is held where a learned potential's was.", "rev-vdW-DF2": [-1.3, 0.03, 11.9, 11.9, 12.0], "r²SCAN+rVV10": [-1.28, 0.07, 11.5, 11.6, 11.7], "optB88-vdW": [-1.22, 0.0, 12.2, 12.2, 12.2], "RPBE": [-1.13, 0.0, 13.0, 13.1, 13.1], "log10_prefactor": 12.2}, {"step": "SiHCl3* → SiHCl2* + Cl*", "note": "Its top is the highest of several saddles.", "rev-vdW-DF2": [-1.06, 0.62, 5.7, 6.9, 7.7], "r²SCAN+rVV10": [-1.02, 0.69, 5.0, 6.3, 7.2], "optB88-vdW": [-0.92, 0.66, 5.3, 6.5, 7.4], "RPBE": [-0.87, 0.96, 2.1, 3.9, 5.1], "bonds_at_the_saddle": "Cl–Si 2.15 Å", "log10_prefactor": 12.3}], "H2*": [{"step": "H2* → 2 H*", "values": "as above"}, {"step": "H2* → H2(g)", "values": "as above"}], "(EtCp)*": [{"step": "(EtCp)* → cyclo[C(CHCH3)CHCHCHCH]* + H*", "rev-vdW-DF2": [0.29, 0.56, 8.8, 9.7, 10.3], "r²SCAN+rVV10": [0.32, 0.62, 8.3, 9.2, 9.9], "optB88-vdW": [0.29, 0.56, 8.9, 9.7, 10.3], "RPBE": [0.25, 0.57, 8.8, 9.6, 10.2], "bonds_at_the_saddle": "C–H 1.67 Å", "log10_prefactor": 14.6}]}, "the_precursor_alone": {"about": "One dose and purge of the precursor on the clean face at 400 °C, in rev-vdW-DF2's simulation.", "gases_given_off_less_taken_up_per_nm2": {"H2(g)": 2.1, "Ru(EtCp)2(g)": -0.72, "cyclo[C(CHCH3)CHCHCHCH](g)": 0.065}, "left_on_each_nm2": {"Ru(cyclo[C(CHCH3)CHCHCHCH])*": 0.6, "cyclo[C(CCH2)CCHCHCH]*": 0.59, "C*": 0.14, "C2*": 0.12, "CCHCHCHC*": 0.1, "cyclo[CCCHCHCH]*": 0.076}, "one_of_its_routes": "Ru(EtCp)2(g) → Ru(cyclo[C(CHCH3)CHCHCHCH])* + cyclo[C(CCH2)CCHCHCH]* + 5/2 H2(g)", "steps": [{"step": "Ru(EtCp)2(g) → Ru(EtCp)2*", "values": "as above"}, {"step": "Ru(EtCp)2* → Ru(cyclo[C(CHCH3)CHCHCHCH])(EtCp)* + H*", "values": "as above"}, {"step": "Ru(cyclo[C(CHCH3)CHCHCHCH])(EtCp)* → Ru(EtCp)* + cyclo[C(CHCH3)CHCHCHCH]*", "values": "as above"}, {"step": "Ru(EtCp)* → Ru(cyclo[C(CHCH3)CHCHCHCH])* + H*", "values": "as above"}, {"step": "cyclo[C(CHCH3)CHCHCHCH]* → cyclo[C(CHCH2)CHCHCHCH]* + H*", "rev-vdW-DF2": [0.15, 0.83, 5.1, 6.4, 7.4], "r²SCAN+rVV10": [0.16, 0.86, 4.8, 6.2, 7.1], "optB88-vdW": [0.2, 0.91, 4.2, 5.7, 6.7], "RPBE": [0.44, 1.08, 2.4, 4.2, 5.5], "bonds_at_the_saddle": "C–H 1.68 Å", "log10_prefactor": 13.7}, {"step": "cyclo[C(CHCH2)CHCHCHCH]* → cyclo[C(CCH2)CHCHCHCH]* + H*", "rev-vdW-DF2": [0.42, 1.26, 1.3, 3.4, 4.9], "r²SCAN+rVV10": [0.32, 1.33, 0.6, 2.8, 4.4], "optB88-vdW": [0.56, 1.44, -0.6, 1.8, 3.5], "RPBE": [0.7, 1.46, -0.8, 1.6, 3.4], "bonds_at_the_saddle": "C–H 1.74 Å", "log10_prefactor": 14.5}, {"step": "cyclo[C(CCH2)CHCHCHCH]* → cyclo[C(CCH2)CCHCHCH]* + H*", "rev-vdW-DF2": [-0.07, 0.93, 5.1, 6.7, 7.8], "r²SCAN+rVV10": [-0.1, 1.05, 3.9, 5.7, 6.9], "optB88-vdW": [-0.15, 0.91, 5.4, 6.9, 8.0], "RPBE": [-0.15, 0.79, 6.6, 7.9, 8.8], "bonds_at_the_saddle": "C–H 1.67 Å", "log10_prefactor": 14.9}, {"step": "2 H* → H2*", "times": "5/2", "values": "as above"}, {"step": "H2* → H2(g)", "times": "5/2", "values": "as above"}]}, "by_thermodynamics": {"about": "Each reactant's most favourable overall reaction by itself or with the film, whatever its rate, among the calculated solids and this network's gases, by rev-vdW-DF2's free energy at 300 °C.", "Ru(EtCp)2": {"reaction": "Ru(EtCp)2(g) → Ru(s) + 19/2 C(s) + 9/2 CH4(g)", "electronic energy, and free energy at 200, 300 and 400 °C with each gas at 1 bar, in eV": {"rev-vdW-DF2": [-4.77, -7.06, -7.48, -7.89], "r²SCAN+rVV10": [-4.83, -7.13, -7.55, -7.95], "optB88-vdW": [-4.96, -7.26, -7.68, -8.08], "RPBE": [-3.83, -6.12, -6.54, -6.95]}, "agreement": "The functionals agree on the sign at 300 °C, where they differ by up to 1.14 eV, or 16% of its mean size."}, "SiHCl3": {"reaction": "1/2 RuSi(s) + SiHCl3(g) → 1/4 Ru2Si3(s) + 3/4 SiCl4(g) + 1/2 H2(g)", "electronic energy, and free energy at 200, 300 and 400 °C with each gas at 1 bar, in eV": {"rev-vdW-DF2": [-0.15, -0.22, -0.23, -0.24], "r²SCAN+rVV10": [-0.12, -0.19, -0.2, -0.21], "optB88-vdW": [-0.15, -0.21, -0.22, -0.23], "RPBE": [-0.06, -0.13, -0.13, -0.14]}, "agreement": "The functionals agree on the sign at 300 °C, where they differ by up to 0.10 eV, or 51% of its mean size."}, "H2": "none"}, "decomposition_in_the_gas": {"method": "Single points in Gaussian bases in our DFT code, on PBE0-D3(BJ) structures, for the single steps that a search with the learned potential OrbMol-v2 found likeliest. Saddles have transition-state theory's rates, and bonds that break without one a ceiling, from rejoining at every collision. The rates are for 10 Pa of the vapour in 100 Pa of N2, and are forward ones alone, so less is lost where the products rejoin. Surfaces, chains and routes of several steps aren't counted, and can be far faster. Against 5 measured rates of silanes' and aluminium alkyls' eliminations at high pressure, the rates were off by a mean factor of 18.1 in ωB97M-V, 19.8 in PBE0-D3(BJ) and 86.0 in r²SCAN-D4. As free-energy barriers, in ωB97M-V, 8 differences between them of over 0.2 eV (0.68 on average) were 29% off, and 100% had the right sign. So ωB97M-V missed our pass mark (tenfold, with differences under 50% off and 85% right in sign). No transition metal's rate was checked, nor the slowing at low pressure. These rates aren't in the simulation.", "Ru(EtCp)2": {"fastest_at_400_°C": "Ru(EtCp)2 → Ru(cyclo[C(CH2)CHCHCHCH])(EtCp) + CH3", "log10 of a ceiling on the calculated channels' forward rate per second at 200, 300 and 400 °C": {"ωB97M-V": [-18.3, -11.7, -7.0], "PBE0-D3(BJ)": [-16.8, -10.4, -5.9], "r²SCAN-D4": [-13.3, -7.5, -3.5], "ωB97M(2)": [-18.6, -11.9, -7.2], "CCSD(T)": [-17.8, -11.2, -6.6]}}, "SiHCl3": {"fastest_at_400_°C": "SiHCl3 → SiCl2 + HCl", "log10 of the calculated channels' forward rate per second at 200, 300 and 400 °C": {"ωB97M-V": [-18.0, -12.5, -8.6], "PBE0-D3(BJ)": [-16.2, -11.0, -7.4], "r²SCAN-D4": [-15.6, -10.5, -7.0], "ωB97M(2)": [-18.8, -13.1, -9.2], "CCSD(T)": [-18.4, -12.8, -8.9]}}, "H2": {"fastest_at_400_°C": "H2 → 2 H", "log10 of a ceiling on the calculated channels' forward rate per second at 200, 300 and 400 °C": {"ωB97M-V": [-39.8, -31.6, -25.8], "PBE0-D3(BJ)": [-38.0, -30.1, -24.5], "r²SCAN-D4": [-39.4, -31.3, -25.6], "ωB97M(2)": [-39.8, -31.6, -25.8], "CCSD(T)": [-40.2, -31.9, -26.1]}}}}, "simulated_growth": {"about": "Simulated every 25 °C. Growth is the metal's atoms a nm² in the last cycle, and counts from 0.15. It's unlimited, as in chemical vapour deposition, if it's over 30 or if a dose of the precursor by itself still deposits over a quarter as much after 200 to 1,900 s of it, on the shared steps, which lack any traps or routes that this cycle's add. That deposit may then still be changing, by tenfold or more. What one reactant deposits otherwise is named at about that share, and etching is a net loss of the metal. Such rates assume an endless supply of gas. Self-limited growth needn't be saturated, since the cycle may clear the residues that stop a reactant by itself. A window is where growth is self-limited, the metal's share of the deposit is within 9 at.% of the film's, the precursor doesn't go on depositing with its residues, and no foreign solid is named. One is named only if it's favoured at the end of every dose (in unlimited growth, of the precursor's), among the elements and the incomplete set of compounds, nearly all binary, that were calculated. The face also has to hold over one atom a nm² of each of its foreign elements, even if only in whole ligands, so a solid may be favoured within a window too. Of several, the one that gains most for each of its atoms is named, though another may be more stable. All four functionals put every checked deposition from a halide, a carbonyl or RuO4 too far uphill, by about half of its enthalpy's mean size, so a lack of growth, or etching, may be false even where they agree.", "doubt": "At 550 to 650 °C in rev-vdW-DF2; 450 to 500 °C in r²SCAN+rVV10 the deposit's ratio of Si to Ru is over an eighth off 1, so some or all of it is another silicide or the metal, though it counts as RuSi. Any metal from the precursor by itself grows at this compound face's rates, though it would soon cover the face, so such growth may be false. The precursor's carbon has no sink in the model's main runs, so any that stays shuts the face, and limits the growth by assumption. A lack of deposition by the precursor alone, or a window's upper end, is therefore no sign that it's stable. In the other limit, if its carbon can also become graphite with no barrier, which may be too easy, the precursor alone first goes on depositing at 400 °C in rev-vdW-DF2. Only bare C atoms and chains become graphite, so any other fragments can jam the face, and delay that by over 100 K. In rev-vdW-DF2 at 250 to 375 °C a dose converts or removes nearly all of the main solid in the one layer within reach, so with a deeper reach it might go on.", "rev-vdW-DF2": {"°C": [100, 150, 200, 250, 300, 350, 400], "Ru in a cycle": [0, 0, 0, 0, 0, 0.069, 0.43], "Si in a cycle": [0, 0, 0, 0, 0.0064, 0.1, 0.52], "Ru from the precursor alone, with no sink for its carbon": [0, 0, 0, 0, 0, 0.011, 0.0063], "Ru from the precursor alone, if its residues can form solids, and its carbon graphite, with no barrier": [0, 0, 0, 0, 0, 0.014, 0.2], "C left in broken ligands by its first dose": [9.8, 12, 12, 12, 11, 11, 9.6], "at_350_°C_where_the_cycles_give_no_growth": {"left_on_each_nm2": {"Ru(cyclo[C(CHCH3)CHCHCHCH])*": 1.3, "cyclo[C(CCH2)CCHCHCH]*": 0.052}, "most_limiting_step": "Ru(cyclo[C(CHCH3)CHCHCHCH])* → Ru* + cyclo[C(CHCH3)CHCHCHCH]*, in the dose and purge of SiHCl3. Its barrier on the bare face is 2.03 eV. Made ten times faster both ways, it raises the growth a few cycles later from 0.069 to 0.28, the most of 29 tried that pile up no residue. Over the last 20 of 200 more cycles the mean growth is 0.28 with that haste, and 0.069 without. It makes a bare adatom, which real growth may not need."}}, "r²SCAN+rVV10": {"°C": [100, 150, 200, 250, 300, 350, 400], "Ru in a cycle": [0, 0, 0, 0, 0, 0.073, 0.42], "Si in a cycle": [0, 0, 0, 0, 0.0053, 0.11, 0.59], "Ru from the precursor alone, with no sink for its carbon": [0, 0, 0, 0, 0, 0.0098, 0.013], "Ru from the precursor alone, if its residues can form solids, and its carbon graphite, with no barrier": [0, 0, 0, 0, 0, 0.011, 0.065], "C left in broken ligands by its first dose": [8.5, 9.8, 15, 15, 15, 14, 14], "at_350_°C_where_the_cycles_give_no_growth": {"left_on_each_nm2": {"Ru(cyclo[C(CHCH3)CHCHCHCH])*": 1.8, "Si*": 0.22, "cyclo[C(CCH2)CCHCHCH]*": 0.18}, "most_limiting_step": "Ru(cyclo[C(CHCH3)CHCHCHCH])* → Ru* + cyclo[C(CHCH3)CHCHCHCH]*, in the dose and purge of SiHCl3. Its barrier on the bare face is 2.04 eV. Made ten times faster both ways, it raises the growth a few cycles later from 0.073 to 0.25, the most of 27 tried that pile up no residue. Over the last 20 of 200 more cycles the mean growth is 0.24 with that haste, and 0.073 without. It makes a bare adatom, which real growth may not need."}}, "optB88-vdW": {"°C": [100, 150, 200, 250, 300, 350, 400], "Ru in a cycle": [0, 0, 0, 0, 0.018, 0.17, 0.66], "Si in a cycle": [0, 0, 0, 0, 0.021, 0.17, 0.21], "Ru from the precursor alone, with no sink for its carbon": [0, 0, 0, 0, 0, 0.023, 0.017], "Ru from the precursor alone, if its residues can form solids, and its carbon graphite, with no barrier": [0, 0, 0, 0, 0, 0.042, 0.62], "still_changing_in_the_last_cycle": "100 and 275 °C", "C left in broken ligands by its first dose": [8.5, 10, 11, 12, 11, 10, 6.9], "at_325_°C_where_the_cycles_give_no_growth": {"left_on_each_nm2": {"Ru(cyclo[C(CHCH3)CHCHCHCH])*": 1.1, "cyclo[C(CCH2)CCHCHCH]*": 0.62}, "most_limiting_step": "Ru(cyclo[C(CHCH3)CHCHCHCH])* → Ru* + cyclo[C(CHCH3)CHCHCHCH]*, in the dose and purge of SiHCl3. Its barrier on the bare face is 1.94 eV. Made ten times faster both ways, it raises the growth a few cycles later from 0.062 to 0.16, the most of 19 tried that pile up no residue. Over the last 20 of 200 more cycles the mean growth is 0.13 with that haste, and 0.062 without. It makes a bare adatom, which real growth may not need."}}, "RPBE": {"°C": [100, 150, 200, 250, 300, 350, 400], "Ru in a cycle": [0, 0, 0, 0, 0, 0, 0], "Si in a cycle": [0, 0, 0, 0, 0, -0.03, -0.1], "Ru from the precursor alone, with no sink for its carbon": [0, 0, 0, 0, 0, 0, 0], "Ru from the precursor alone, if its residues can form solids, and its carbon graphite, with no barrier": [0, 0, 0, 0, 0, 0, 0], "still_changing_in_the_last_cycle": "425 °C", "where_the_film_loses_almost_only_Si,_which_can't_last": "325 to 400 °C", "C left in broken ligands by its first dose": [0, 0, 0, 0, 0, 0, 0], "at_400_°C_where_the_cycles_give_no_growth": {"left_on_each_nm2": {}}}, "rev-vdW-DF2, if every adsorbate crowds every other": {"50 to 150 °C": "no growth of RuSi", "175 °C": "no growth of RuSi, with solid SiC favoured", "200 to 350 °C": "no growth of RuSi, with solid C favoured", "375 to 400 °C": "self-limited growth, with solid C favoured", "425 to 550 °C": "self-limited growth", "575 to 625 °C": "self-limited growth; a dose converts or removes nearly all of the main solid within reach, so the amounts may depend on that assumed depth", "650 °C": "self-limited growth"}, "rev-vdW-DF2, if a metal atom can join or leave the film with one halogen, as at a kink": {"50 to 125 °C": "no growth of RuSi", "150 to 225 °C": "no growth of RuSi, with solid SiC favoured", "250 to 350 °C": "no growth of RuSi, with solid C favoured; a dose converts or removes nearly all of the main solid within reach, so the amounts may depend on that assumed depth", "375 °C": "self-limited growth, with solid C favoured; a dose converts or removes nearly all of the main solid within reach, so the amounts may depend on that assumed depth", "400 °C": "self-limited growth, with solid C favoured", "425 to 550 °C": "self-limited growth", "575 to 625 °C": "self-limited growth; a dose converts or removes nearly all of the main solid within reach, so the amounts may depend on that assumed depth", "650 °C": "self-limited growth"}}, "one_simulated_cycle": {"about": "Cycle 10 of rev-vdW-DF2's simulation at 400 °C, on each nm². Only the largest amounts are given.", "doses": [{"dose": "Ru(EtCp)2", "gases_given_off_less_taken_up": {"H2(g)": 1.2, "Ru(EtCp)2(g)": -0.43, "cyclo[C(CHCH3)CHCHCHCH](g)": 0.055}, "left_after_its_purge": {"Ru(cyclo[C(CHCH3)CHCHCHCH])*": 0.65, "cyclo[C(CCH2)CCHCHCH]*": 0.51, "C*": 0.14, "C2*": 0.11, "CCHCHCHC*": 0.093, "cyclo[CCCHCHCH]*": 0.068}, "change_in_solids": {"RuSi(s)": 0.4, "Ru2Si3(s)": -0.13}}, {"dose": "SiHCl3", "gases_given_off_less_taken_up": {"SiHCl3(g)": -1800, "SiCl2(g)": 1400, "HCl(g)": 980, "H2(g)": 430, "SiCl4(g)": 420, "cyclo[C(CHCH3)CHCHCHCH](g)": 0.024, "C2H2(g)": 0.013}, "left_after_its_purge": {"Cl*": 1.5, "SiCl3*": 1.1, "cyclo[C(CCH2)CCHCHCH]*": 0.46, "Ru(cyclo[C(CHCH3)CHCHCHCH])*": 0.42, "C2*": 0.33, "SiCl2*": 0.32}, "change_in_solids": {"RuSi(s)": 2.5, "Ru2Si3(s)": -1.2}}, {"dose": "H2", "gases_given_off_less_taken_up": {"H2(g)": -5.8, "HCl(g)": 5.6, "CH4(g)": 0.85, "C2H4(g)": 0.55, "cyclo[C(CHCH3)CHCHCHCH](g)": 0.49, "C2H2(g)": 0.0053}, "left_after_its_purge": {"Ru(cyclo[C(CHCH3)CHCHCHCH])*": 0.35, "C*": 0.22, "CCHCHCHC*": 0.072, "cyclo[C(CCH2)CCHCHCH]*": 0.051}, "change_in_solids": {"RuSi(s)": -2.7, "Ru2Si3(s)": 1.4}}]}, "simulated_window_up_to_400_°C": {"rev-vdW-DF2": "none", "r²SCAN+rVV10": "none", "optB88-vdW": "none", "RPBE": "none", "agreement": "No functional has one.", "rev-vdW-DF2, if every adsorbate crowds every other": "none", "rev-vdW-DF2, if a metal atom can join or leave the film with one halogen, as at a kink": "none", "self-limited growth, without the window's other conditions": {"rev-vdW-DF2": "375 to 400 °C", "r²SCAN+rVV10": "375 to 400 °C", "optB88-vdW": "350 to 400 °C", "RPBE": "none"}}}